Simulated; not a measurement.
{"formula": "MnSn2", "space_group": "I4/mcm", "property": "a calculation that gave no result", "of": {"calculation": "a search for hops corrected by DFT", "settings": {"ion": "Sn", "by": "interstitial", "directions": 1}}, "method": {"name": "a search for hops corrected by DFT, for the crystal as relaxed in r²SCAN", "program": "UPET 0.3.1, and the DFT code"}, "notes": ["The remaining notes are on the crystal's structure and ground state.", "r²SCAN puts grey tin, the reference for Sn, about 0.1 eV per atom too far below white tin, the metal (against the real difference in Mehl et al., arXiv:2010.07168). So a metal's formation energy can be about 0.1 eV too high for each Sn atom, as our fit to measured intermetallics also finds, with a wide scatter. That changes its energy above the hull only where elemental Sn is a competing phase.", "r²SCAN can give a metal moments that are too large, or that the real one lacks, and can choose the wrong order.", "r²SCAN's large moments on Mn made several metals' volumes over 5% too large in our tests."], "caution": "The crystal's structure or ground state is in some doubt; see the notes after the results.", "structure": {"cell": {"a": 6.733, "c": 5.577}, "sites": [["Mn", "4a", 0, 0, 0.25], ["Sn", "8h", 0.1656, 0.6656, 0]], "relaxed_in": "r²SCAN", "starting_structure": "a measured one from the Crystallography Open Database"}, "ground_state": {"method": "r²SCAN", "program": "dft", "energy_above_hull_meV_per_atom": 49, "magnetic_order": "antiferromagnetic"}, "notes_on_the_results": {"notes": ["No barrier is given for interstitial Sn, since DFT didn't settle the interstitial in 10 steps from the learned potential's structure. The search ran in the learned potential PET-OMat, in a supercell of 96 atoms that repeats every 13.5 Å, with the crystal's lattice held. The interstitial is neutral, since the crystal is a metal. As the potential relaxes it in this supercell, without DFT, the interstitial can rest in several forms. Form A is at (0.11, 0.39, 0.00), with 5 Sn at 2.75 to 3.06 Å and 4 Mn at 3.08 Å. Form B, which is as low, is a pair of Sn atoms 2.77 Å apart that share one Sn site. Form C, which is 0.07 eV higher, is a pair of Sn atoms 2.77 Å apart that share one Sn site. Form D, which is 0.08 eV higher, is at (0.05, 0.50, 0.25), with 4 Sn at 2.75 to 2.84 Å and 2 Mn at 2.97 to 3.28 Å. In r²SCAN, form D is the lowest, and form A is 0.46 eV higher, form B is 0.46 eV higher and form C is 0.46 eV higher. As DFT relaxed form D, an atom moved 1.2 Å, so its energy may be another form's. Energies are counted from the interstitial's lowest form, and the potential's values, in the same supercell, are in brackets. Those values, all of the potential's other figures below and the lengths of the hops come from structures that the potential relaxed and DFT didn't. The potential's figures are counted from its own lowest form, which it puts 0.08 eV below the one that is lowest in r²SCAN. The interstitial's hop calculated in r²SCAN is one from form D to form A, of 1.58 Å, with its saddle at 0.52 eV (0.09). DFT's steps broke off before they had settled the lowest interstitial, so that energy is only the last step's, and is no result. The potential's own energies, on structures that it relaxed and DFT didn't, give 0.09 eV in this supercell. Taken as they stand, DFT's give a path along c at 0.52 eV. That figure comes from a run that broke down, so it is no result. As the potential relaxes it, form D has equivalent places 0.7 Å apart, which the search counts as one. No saddle was sought for the step between them, so if the path needs that step, the barrier may be higher. In the supercell the potential has 0.09 eV for the saddle that limits its own easiest path, and on the same structures, with no atom moved, a second potential, MACE-MPA-0, has 0.15 eV.", "The remaining notes are on the crystal's structure and ground state.", "Its volume ends 6% larger than in the measured structure from which it began, which is beyond the usual error.", "In its magnetic order, a distortion shifts atoms by up to 0.03 Å, which is averaged out in the structure that is given."]}, "run_times": {"this_calculation": ["The learned potential PET-OMat, relaxations and nudged elastic bands for an interstitial's hops, then single points of the smaller cell in MACE-MPA-0 (97 atoms, at least 2 paths, minima and saddles relaxed again with 193 atoms): 2.0 min on 16 vCPUs (Intel Xeon).", "The learned potential PET-OMat, finite-difference Hessian to precondition DFT's steps, 5 runs (97 atoms): 73 to 80 s each on 4 vCPUs (AMD EPYC), summing to 6.4 min.", "r²SCAN single point, 27 runs (97 atoms, 3×3×3 k-mesh, spin-polarised): 3.2 to 7.0 min each on 16 vCPUs (AMD EPYC), summing to 2.3 h.", "Together these used 38 vCPU-hours."]}}